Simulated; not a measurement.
{"formula": "PbCuP2O7", "space_group": "P2_1/c", "property": "phonon spectrum", "method": {"name": "harmonic phonons by finite displacements in r²SCAN", "program": "The DFT code for the forces and phonopy 4.13 for the interpolation, with our own scripts for the force constants and sums", "known_error": "In our tests of r²SCAN on magnetic insulators, mostly with a U, the highest optical frequency at Γ, without any longitudinal shift, was typically 1% from the measured one and at worst 35% (17 crystals), and the entropy, which lacks the spins' part, up to 22% too low (4)."}, "notes": ["The force constants are from frozen waves at 8 distinct wavevectors, on a superlattice that is at least 10 Å across.", "The LO–TO splitting is from Born charges and ε∞ found by perturbation theory with PBEsol+U, on the crystal as relaxed in PBEsol+U, with a U of 7 eV on Cu, so the longitudinal modes and the highest frequency are less sure than the rest.", "The optical frequencies at Γ are without the shift of the longitudinal modes.", "The sums over the modes are given whether or not the crystal survives to each temperature, and leave out anharmonicity, thermal expansion and the spins' part.", "An instability between the calculated wavevectors could be missed, as could a weak one to a uniform strain.", "The Debye temperature is that of a Debye spectrum with the same mean frequency, and can lie far from the usual one, which rests on the sound waves.", "The dispersion's lines are in the reciprocal axes of the conventional cell, and run from Γ up to the wave that doubles the primitive cell. A point with * is interpolated, which is least sure for the lowest branches, and can make a real mode imaginary. At ζ = 0 the longitudinal modes have their shift for that direction. Only the lowest and the highest modes are listed, and … stands for the rest.", "Wavevectors q are in the reciprocal axes of the conventional cell.", "The vibrations are calculated without spin–orbit coupling, which can shift them with such heavy atoms.", "The remaining notes are on the crystal's structure and ground state.", "r²SCAN can choose the wrong magnetic order, or give one to a crystal that really has none."], "caution": "The crystal's structure or ground state is in some doubt; see the notes after the results.", "structure": {"cell": {"a": 5.431, "b": 8.199, "c": 13.644, "beta": 112.89}, "sites": [["Pb", "4e", 0.0106, 0.1689, 0.2223], ["Cu", "4e", 0.3242, 0.6423, 0.6133], ["P", "4e", 0.3331, 0.1952, 0.0122], ["P", "4e", 0.4048, 0.0357, 0.6602], ["O", "4e", 0.1144, 0.1813, 0.9028], ["O", "4e", 0.1705, 0.0583, 0.6927], ["O", "4e", 0.2803, 0.0954, 0.0975], ["O", "4e", 0.328, 0.1159, 0.5456], ["O", "4e", 0.3412, 0.6213, 0.7632], ["O", "4e", 0.3825, 0.6633, 0.4814], ["O", "4e", 0.4748, 0.6413, 0.1507]], "relaxed_in": "r²SCAN", "starting_structure": "a calculated one from the Materials Project"}, "values": {"has_imaginary_modes": false, "highest_frequency_cm-1": 1177, "optical_frequencies_at_gamma_cm-1": [40, 53, 53, 57, 60, 64, 69, 72, 74, 85, 87, 88, 94, 99, 99, 106, 110, 114, 118, 123, 126, 128, 135, 143, 145, 146, 153, 154, 157, 157, 158, 166, 167, 170, 175, 178, 187, 189, 190, 200, 202, 209, 212, 228, 230, 243, 250, 250, 252, 275, 281, 284, 284, 307, 313, 320, 326, 327, 329, 343, 349, 357, 365, 375, 379, 381, 383, 400, 402, 406, 417, 420, 426, 481, 488, 489, 491, 502, 509, 516, 520, 523, 524, 525, 531, 546, 548, 550, 554, 571, 579, 580, 581, 607, 615, 619, 620, 719, 721, 742, 745, 913, 915, 923, 928, 990, 993, 995, 998, 1005, 1008, 1009, 1013, 1028, 1032, 1034, 1049, 1061, 1063, 1065, 1066, 1112, 1112, 1119, 1124, 1125, 1131, 1139, 1171], "highest_longitudinal_frequency_at_gamma_cm-1": 1177, "frequencies_at_zone_boundary_cm-1": {"q = (0, 0, 1/2)": [32, 32, 35, 35, 54, 54, 56, 56, 63, 63, 73, 73, 86, 86, 92, 92, 98, 98, 110, 110, 123, 123, 130, 130, 133, 133, 136, 136, 143, 143, 157, 157, 164, 164, 166, 166, 172, 172, 181, 181, 187, 187, 203, 203, 217, 217, 232, 232, 244, 244, 258, 258, 278, 278, 283, 283, 311, 311, 319, 319, 336, 336, 348, 348, 356, 356, 380, 380, 383, 383, 399, 399, 411, 411, 424, 424, 485, 485, 491, 491, 512, 512, 520, 520, 523, 523, 537, 537, 545, 545, 554, 554, 575, 575, 582, 582, 610, 610, 621, 621, 721, 721, 744, 744, 919, 919, 929, 929, 992, 992, 997, 997, 1008, 1008, 1017, 1017, 1032, 1032, 1046, 1046, 1062, 1062, 1066, 1066, 1115, 1115, 1124, 1124, 1135, 1135, 1171, 1171], "q = (0, 1/2, 0)": [37, 37, 50, 50, 59, 59, 63, 63, 72, 72, 75, 75, 87, 87, 93, 93, 97, 97, 111, 111, 124, 124, 133, 133, 136, 136, 140, 140, 142, 142, 152, 152, 161, 161, 167, 167, 176, 176, 186, 186, 196, 196, 205, 205, 218, 218, 228, 228, 238, 238, 264, 264, 270, 270, 281, 281, 293, 293, 315, 315, 340, 340, 354, 354, 360, 360, 371, 371, 386, 386, 397, 397, 422, 422, 426, 426, 482, 482, 488, 488, 507, 507, 525, 525, 530, 530, 542, 542, 551, 551, 562, 562, 568, 568, 578, 578, 608, 608, 614, 614, 728, 728, 742, 742, 912, 912, 938, 938, 989, 989, 1003, 1003, 1008, 1008, 1015, 1015, 1024, 1024, 1046, 1046, 1066, 1066, 1073, 1073, 1112, 1112, 1113, 1113, 1146, 1146, 1162, 1162], "q = (1/2, 0, 1/2)": [42, 42, 47, 47, 54, 54, 63, 63, 68, 68, 73, 73, 82, 82, 87, 87, 111, 111, 119, 119, 122, 122, 125, 125, 133, 133, 140, 140, 150, 150, 157, 157, 168, 168, 171, 171, 179, 179, 189, 189, 197, 197, 204, 204, 213, 213, 227, 227, 238, 238, 264, 264, 270, 270, 278, 278, 302, 302, 320, 320, 337, 337, 345, 345, 358, 358, 376, 376, 381, 381, 404, 404, 416, 416, 428, 428, 484, 484, 491, 491, 506, 506, 515, 515, 524, 524, 533, 533, 538, 538, 554, 554, 578, 578, 590, 590, 610, 610, 612, 612, 726, 726, 736, 736, 915, 915, 919, 919, 994, 994, 995, 995, 1009, 1009, 1013, 1013, 1021, 1021, 1054, 1054, 1057, 1057, 1085, 1085, 1107, 1107, 1131, 1131, 1145, 1145, 1168, 1168], "q = (1/2, 0, 0)": [42, 43, 43, 50, 53, 55, 62, 64, 68, 72, 74, 77, 77, 84, 86, 95, 102, 106, 115, 116, 117, 118, 125, 127, 128, 134, 148, 150, 152, 154, 155, 165, 166, 167, 173, 174, 174, 177, 185, 190, 198, 200, 201, 205, 218, 218, 224, 227, 235, 237, 254, 265, 271, 272, 276, 284, 301, 310, 318, 320, 323, 341, 345, 348, 354, 365, 370, 377, 381, 385, 403, 404, 415, 422, 422, 427, 482, 487, 487, 496, 507, 508, 510, 517, 521, 526, 529, 533, 538, 542, 553, 555, 574, 582, 588, 592, 608, 610, 612, 612, 725, 727, 736, 737, 913, 917, 919, 919, 994, 994, 994, 995, 1008, 1011, 1011, 1014, 1020, 1021, 1049, 1055, 1058, 1063, 1081, 1086, 1106, 1109, 1126, 1136, 1144, 1145, 1164, 1171], "q = (1/2, 1/2, 0)": [45, 45, 49, 49, 57, 57, 62, 62, 71, 71, 76, 76, 90, 90, 104, 104, 108, 108, 112, 112, 118, 118, 130, 130, 132, 132, 144, 144, 153, 153, 155, 155, 166, 166, 171, 171, 174, 174, 193, 193, 204, 204, 208, 208, 213, 213, 219, 219, 236, 236, 261, 261, 274, 274, 280, 280, 293, 293, 314, 314, 336, 336, 351, 351, 358, 358, 366, 366, 389, 389, 399, 399, 422, 422, 428, 428, 481, 481, 490, 490, 509, 509, 520, 520, 527, 527, 534, 534, 549, 549, 556, 556, 579, 579, 585, 585, 603, 603, 607, 607, 732, 732, 733, 733, 914, 914, 926, 926, 992, 992, 995, 995, 1010, 1010, 1014, 1014, 1027, 1027, 1046, 1046, 1065, 1065, 1082, 1082, 1115, 1115, 1129, 1129, 1145, 1145, 1157, 1157], "q = (0, 1/2, 1/2)": [45, 45, 51, 51, 55, 55, 60, 60, 73, 73, 77, 77, 87, 87, 95, 95, 104, 104, 111, 111, 113, 113, 129, 129, 138, 138, 141, 141, 144, 144, 148, 148, 159, 159, 171, 171, 178, 178, 189, 189, 195, 195, 200, 200, 220, 220, 226, 226, 244, 244, 256, 256, 270, 270, 280, 280, 303, 303, 312, 312, 337, 337, 354, 354, 362, 362, 372, 372, 386, 386, 398, 398, 422, 422, 425, 425, 485, 485, 485, 485, 508, 508, 527, 527, 529, 529, 542, 542, 550, 550, 557, 557, 570, 570, 578, 578, 611, 611, 612, 612, 729, 729, 742, 742, 913, 913, 936, 936, 990, 990, 999, 999, 1013, 1013, 1019, 1019, 1020, 1020, 1047, 1047, 1067, 1067, 1070, 1070, 1112, 1112, 1112, 1112, 1155, 1155, 1155, 1155], "q = (1/2, 1/2, 1/2)": [47, 47, 47, 47, 59, 59, 60, 60, 73, 73, 74, 74, 93, 93, 103, 103, 111, 111, 116, 116, 123, 123, 126, 126, 135, 135, 141, 141, 143, 143, 153, 153, 165, 165, 172, 172, 184, 184, 192, 192, 199, 199, 207, 207, 216, 216, 219, 219, 243, 243, 249, 249, 273, 273, 280, 280, 306, 306, 307, 307, 339, 339, 347, 347, 361, 361, 364, 364, 387, 387, 399, 399, 425, 425, 427, 427, 483, 483, 488, 488, 511, 511, 518, 518, 527, 527, 534, 534, 552, 552, 553, 553, 582, 582, 583, 583, 603, 603, 607, 607, 732, 732, 733, 733, 914, 914, 926, 926, 992, 992, 994, 994, 1011, 1011, 1014, 1014, 1027, 1027, 1045, 1045, 1068, 1068, 1079, 1079, 1119, 1119, 1124, 1124, 1151, 1151, 1152, 1152]}, "dispersion_cm-1": {"(ζ, 0, 0)": {"ζ = 0": [0, 0, 0, 40, 53, 53, 57, 60, 64, 69, 72, 76, 85, 87, 93, 94, 99, "…", 1125, 1131, 1132, 1171, 1174], "ζ = 1/4*": [35, 37, 41, 47, 52, 55, 59, 61, 65, 66, 71, 72, 78, 84, 89, "…", 1130, 1138, 1141, 1163, 1172], "ζ = 1/2": [42, 43, 43, 50, 53, 55, 62, 64, 68, 72, 74, 77, 77, 84, 86, "…", 1136, 1144, 1145, 1164, 1171]}, "(0, ζ, 0)": {"ζ = 0": [0, 0, 0, 40, 53, 53, 58, 64, 64, 72, 74, 82, 86, 87, 88, 94, 99, 99, 106, "…", 1124, 1131, 1139, 1153, 1177], "ζ = 1/4*": [22, 31, 39, 51, 55, 57, 61, 64, 64, 67, 76, 83, 83, 86, 89, "…", 1119, 1136, 1149, 1151, 1172], "ζ = 1/2": [37, 37, 50, 50, 59, 59, 63, 63, 72, 72, 75, 75, 87, 87, 93, 93, 97, 97, 111, 111, 124, 124, 133, 133, 136, 136, 140, 140, 142, 142, "…", 1073, 1073, 1112, 1112, 1113, 1113, 1146, 1146, 1162, 1162]}, "(0, 0, ζ)": {"ζ = 0": [0, 0, 0, 40, 53, 53, 57, 60, 64, 69, 72, 85, 87, 88, 90, 94, 99, "…", 1125, 1131, 1136, 1168, 1171], "ζ = 1/4*": [18, 18, 30, 39, 48, 53, 57, 61, 64, 68, 70, 83, 85, 87, 90, "…", 1124, 1124, 1133, 1136, 1169, 1172], "ζ = 1/2": [32, 32, 35, 35, 54, 54, 56, 56, 63, 63, 73, 73, 86, 86, 92, 92, 98, 98, 110, 110, 123, 123, 130, 130, 133, 133, 136, 136, 143, 143, "…", 1066, 1066, 1115, 1115, 1124, 1124, 1135, 1135, 1171, 1171]}}, "density_of_states": {"bin_width_cm-1": 100, "percent_of_modes": [12, 20, 11, 11, 7, 12, 3, 3, 0, 6, 9, 6]}, "mean_frequency_cm-1": 461, "mean_frequency_by_element_cm-1": {"Pb": 69, "Cu": 200, "P": 630, "O": 507}, "debye_temperature_of_the_mean_frequency_K": 885, "widest_gap_cm-1": 167, "branch_groups": [{"branches": 76, "range_cm-1": [0, 430], "kinetic_energy_percent": {"O": 58, "Pb": 16, "Cu": 15, "P": 11}}, {"branches": 4, "range_cm-1": [481, 496], "kinetic_energy_percent": {"O": 89}}, {"branches": 12, "range_cm-1": [502, 562], "kinetic_energy_percent": {"O": 73, "P": 25}}, {"branches": 4, "range_cm-1": [568, 592], "kinetic_energy_percent": {"O": 79, "P": 19}}, {"branches": 4, "range_cm-1": [603, 621], "kinetic_energy_percent": {"O": 77, "P": 22}}, {"branches": 4, "range_cm-1": [719, 745], "kinetic_energy_percent": {"O": 54, "P": 46}}, {"branches": 4, "range_cm-1": [912, 945], "kinetic_energy_percent": {"O": 80, "P": 20}}, {"branches": 24, "range_cm-1": [989, 1177], "kinetic_energy_percent": {"O": 67, "P": 33}}], "zero_point_energy_meV_per_atom": 85.8, "vibrational_free_energy_meV_per_atom": {"50 K": 85, "100 K": 83, "200 K": 73, "298 K": 56, "600 K": -28, "1000 K": -191}, "vibrational_entropy_J_per_K_mol_atoms": {"50 K": 2.1, "100 K": 6.1, "200 K": 13.4, "298 K": 19.5, "600 K": 33.1, "1000 K": 44.7}, "isochoric_heat_capacity_J_per_K_mol_atoms": {"50 K": 3.8, "100 K": 7.9, "200 K": 13.4, "298 K": 16.8, "600 K": 21.7, "1000 K": 23.6}, "isochoric_specific_heat_at_298_K_J_per_g_K": 0.416, "mean_on_site_force_constant_N_per_m": {"Pb": 79, "Cu": 196, "P": 975, "O": 344}, "rms_displacement_along_one_axis_at_298_K_Å": {"Pb": 0.104, "Cu": 0.086, "P": 0.075, "O": 0.101}, "rms_displacement_along_one_axis_at_0_K_Å": {"Pb": 0.037, "Cu": 0.042, "P": 0.041, "O": 0.06}, "rms_displacement_by_axis_at_298_K_Å": {"Pb": {"a": 0.096, "b": 0.101, "c": 0.11}, "Cu": {"a": 0.097, "b": 0.075, "c": 0.078}, "P": {"a": 0.081, "b": 0.071, "c": 0.072}, "O": {"a": 0.107, "b": 0.095, "c": 0.097}}}, "ground_state": {"method": "r²SCAN", "program": "dft", "energy_above_hull_meV_per_atom": 0, "magnetic_order": "antiferromagnetic"}, "notes_on_the_results": {"notes": ["The zone's boundary is listed only where a wave doubles the cell. The softest mode there has 74% of its kinetic energy on Pb and 12% on O, and moves the atoms mostly along b. Pb moves furthest.", "The forces are those of its calculated antiferromagnetic order at 0 K.", "The remaining notes are on the crystal's structure and ground state.", "Without a U, the gap in r²SCAN of a compound with moments on an open d shell can be several times too narrow."]}, "run_times": {"this_property": ["r²SCAN single point, 301 runs (spin-polarised): from 74 s (44 atoms, 48 k-points) to 9.1 min (88 atoms, 24 k-points) on 16 vCPUs (Intel Xeon), summing to 16 h.", "PBEsol+U single point, 3 runs (44 atoms, spin-polarised): from 20 s (24 k-points) to 96 s (72 k-points) on 16 vCPUs (Intel Xeon), summing to 2.4 min.", "PBEsol+U search for the lowest filling of the orbitals (44 atoms, 6 k-points, spin-polarised, light settings): 64 s on 4 vCPUs (Intel Xeon).", "PBEsol+U relaxation (44 atoms, 24 k-points, spin-polarised, 7 steps): 57 s on 16 vCPUs (Intel Xeon).", "PBEsol+U single point with band energies, 3 runs (44 atoms, 72 k-points, spin-polarised): from 72 s (bands at 24 k-points) to 2.3 min (bands at 71 k-points) on 16 vCPUs (Intel Xeon), summing to 5.5 min.", "PBEsol+U DFPT permittivity and Born charges with their ground state (44 atoms, 30 k-points, further k-points of its own for the field's response, spin-polarised): 7.0 min on 16 vCPUs (Intel Xeon).", "phonopy, phonon spectrum and thermal properties from given force constants (44 atoms): 17 s on 4 vCPUs (AMD EPYC).", "phonopy, phonon density of states from given force constants (44 atoms): 6 s on 4 vCPUs (AMD EPYC).", "phonopy, phonon dispersion from given force constants (44 atoms): 2 s on 4 vCPUs (AMD EPYC).", "Together these used 259 vCPU-hours."]}}